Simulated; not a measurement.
{"formula": "Cu2NiGeS4", "space_group": "C2", "property": "relaxed structure and formation energy", "method": {"name": "r²SCAN", "program": "dft", "known_error": "On compounds other than oxides and halides in our tests, it missed measured formation enthalpies by 0.06 eV per atom and volumes by 1.6% on average. Its competing phases and elements may have used any of our builds. Put on one zero, their energies agreed within 0.13 meV per atom in nine of ten, but about one magnetic run in fifty ended in another state."}, "notes": ["A learned potential took the relaxation's first steps, and DFT finished it. No distortion of lower symmetry was looked for, except any that an order of spins or orbitals brings, so the crystal may be unstable against one.", "The hull is built from a list of measured and predicted phases of these elements, in the same method. Most of those were relaxed by a learned potential and then loosely by DFT, which in a few left the potential's cell as it was.", "In our tests the cohesive energies of 22 transition metals missed by 0.4 eV per atom on average, and a compound carries its elements' errors in proportion.", "A label such as Cu1 counts that element's sites, in the structure's order.", "Our list of phases has no other structure of this formula, so none was compared.", "Its gap is called direct or indirect in the zone of the magnetic cell, which is twice as large as the crystal's primitive cell and folds its bands.", "r²SCAN can choose the wrong magnetic order, or give one to a crystal that really has none."], "caution": "Some of these results are doubtful; see the notes after them.", "structure": {"cell": {"a": 11.593, "b": 5.265, "c": 10.536, "beta": 116.92}, "sites": [["Cu", "4c", 0.2487, 0, 0.1266], ["Cu", "4c", 0.2489, 0.501, 0.3763], ["Ni", "4c", 0.016, 0.001, 0.7584], ["Ge", "2a", 0, 0.5166, 0], ["Ge", "2b", 0, 0.4857, 0.5], ["S", "4c", 0.1217, 0.2399, 0.432], ["S", "4c", 0.1223, 0.7582, 0.1914], ["S", "4c", 0.125, 0.7411, 0.6817], ["S", "4c", 0.1264, 0.2641, 0.9435]], "relaxed_in": "r²SCAN", "before_relaxation": {"source": "a calculated one from the Alexandria database", "space_group": "I-42m", "cell": {"a": 5.256, "c": 10.483}, "sites": [["Cu", "4d", 0, 0.5, 0.25], ["Ni", "2a", 0, 0, 0], ["Ge", "2b", 0, 0, 0.5], ["S", "8i", 0.2434, 0.2434, 0.1235]]}}, "values": {"formation_energy_eV_per_atom": -0.43, "energy_above_hull_meV_per_atom": 10, "cohesive_energy_eV_per_atom": 3.95, "band_gap_eV": 0.21, "gap_is_direct": false, "least_direct_gap_eV": 0.32, "density_g_per_cm3": 4.48, "volume_Å3_per_atom": 17.92, "magnetic_order": "antiferromagnetic", "kind_of_order_is_decided_in_this_method": true, "net_moment_μB_per_formula_unit": 0.0, "dimensions_of_bonding": 3, "is_polar": true, "nearest_neighbours_Å": {"Ge–S": 2.25, "Ni–S": 2.25, "Cu–S": 2.27}, "neighbours": {"Cu1 and Cu2": "4 S at 2.27 to 2.28 Å [CuS₄ tetrahedron, angles 106 to 113°]", "Ni": "4 S (1 at 2.25, 1 at 2.26 and 2 at 2.29 Å) [NiS₄ tetrahedron, angles 103 to 120°]", "Ge1 and Ge2": "4 S at 2.25 to 2.26 Å [GeS₄ tetrahedron]", "S1, S2, S3 and S4": "1 Ge at 2.25 to 2.26 Å, 2 Cu at 2.27 to 2.28 Å and 1 Ni at 2.25 to 2.29 Å"}, "shortest_distances_of_other_pairs_Å": {"Cu–Ni": 3.58, "Cu–Ge": 3.62, "Ni–Ge": 3.67, "Cu–Cu": 3.7}, "lowest_mixture_of_other_formulas": [{"formula": "Cu5Ge2S7", "space_group": "C2", "share_of_atoms": 0.7, "formation_energy_eV_per_atom": -0.427, "structure_is_by_analogy": true}, {"formula": "Ni3S4", "space_group": "Fd-3m", "share_of_atoms": 0.175, "formation_energy_eV_per_atom": -0.484, "structure_is_from": "the Materials Project"}, {"formula": "NiGeS", "space_group": "Pmn2_1", "share_of_atoms": 0.075, "formation_energy_eV_per_atom": -0.418, "structure_is_from": "our own calculations"}, {"formula": "NiS", "space_group": "P6_3/mmc", "share_of_atoms": 0.05, "formation_energy_eV_per_atom": -0.486}], "energy_above_that_mixture_meV_per_atom": 10}, "measured": ["Measured on Cu2NiGeS4 (I-4): band gap 1.8 eV (film)."], "notes_on_the_results": {"notes": ["The crystal's relaxation began in space group I-42m with 8 atoms in the primitive cell, and didn't keep that symmetry.", "Through its 4 S, each Cu shares corners with 4 Cu (Cu–S–Cu 109 to 111°), 4 Ni and 4 Ge. Through its 4 S, Ni shares corners with 8 Cu and 4 Ge. Through its 4 S, each Ge shares corners with 8 Cu and 4 Ni.", "The formation energy is relative to fcc Cu, ferromagnetic fcc Ni, diamond Ge and orthorhombic S₈.", "Calculated moments can open a gap as narrow as this crystal's in one that is really a metal, as r²SCAN's do in TaSe₂, though a real gap may also be wider."]}, "run_times": {"relaxation_and_ground_state": ["The learned potential PET-OMat, first guess at the structure, which DFT may not use (8 atoms): 7 s on 4 vCPUs (Intel Xeon).", "r²SCAN single point, 10 runs (8 atoms): from 11 s (75 k-points, spin-polarised) to 33 s (600 k-points, spin-polarised) on 4 vCPUs (AMD EPYC), summing to 3.3 min.", "r²SCAN single point, 13 runs (spin-polarised): from 17 s (16 atoms, 196 k-points, light settings) to 5.3 min (32 atoms, 256 k-points) on 16 vCPUs (AMD EPYC), summing to 21 min.", "r²SCAN relaxation, 6 runs (spin-polarised): from 14 s (8 atoms, 245 k-points, 5 steps) to 2.5 min (32 atoms, 72 k-points, 6 steps) on 16 vCPUs (AMD EPYC), summing to 6.8 min.", "r²SCAN single point with band energies, 3 runs (32 atoms, 256 k-points, spin-polarised): from 2.4 min (bands at 11 k-points) to 4.0 min (bands at 87 k-points) on 16 vCPUs (AMD EPYC), summing to 9.1 min.", "Together these used 10 vCPU-hours."]}}